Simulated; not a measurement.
{"formula": "MnSb4", "space_group": "C2/m", "property": "Mössbauer parameters", "of": {"nucleus": "121Sb"}, "method": {"name": "r²SCAN+rVV10", "program": "dft", "known_error": "In our tests its isomer shifts missed 16 measured ones by 0.5 mm/s on average, and its quadrupole couplings missed 83 measured ones of various elements, three of them Sb's, by 10% in the median."}, "notes": ["The parameters are for atoms at rest. Velocities are for the γ ray of 37.13 keV. The coupling is eQVzz, for the ground level's tabulated quadrupole moment Q of −543 mb (Stone, IAEA, INDC(NDS)-0833, 2021). A site's number counts its element's sites in the structure's order.", "The hyperfine field rests on the calculated magnetic order, leaves out its orbital and dipolar parts, and isn't given as a value. At Sb in Pd₂MnSb it was 15% too large (Phys. Rev. C 13, OSTI 7362589).", "The isomer shift is against InSb, from the density at the nucleus by a straight line that is fitted to the measured shifts of 16 sites. In our tests that line put InSb itself at +0.47 mm/s, and not at zero. How well it ranks similar crystals hasn't been tested.", "Spin–orbit coupling is left out, which can move the gradients at and beside Sb. In our tests it moved some heavy elements' by next to nothing, and Bi's in Bi₂Se₃ by over half.", "The gradients are those of the magnetic state, whose order, uneven filling of the orbitals or slight distortion can give a site a gradient or an asymmetry that the structure's symmetry forbids.", "The remaining notes are on the crystal's structure and ground state.", "r²SCAN+rVV10 can give a metal moments that are too large, or that the real one lacks, and can choose the wrong order."], "structure": {"cell": {"a": 12.23, "b": 4.232, "c": 5.786, "beta": 107.82}, "sites": [["Mn", "2a", 0, 0, 0], ["Sb", "4i", 0.2209, 0, 0.3187], ["Sb", "4i", 0.4412, 0, 0.2385]], "relaxed_in": "r²SCAN+rVV10", "starting_structure": "a guess, made by putting other elements into another crystal's structure, and relaxing or resizing it with learned potentials"}, "values": {"sites": {"Sb1": {"isomer_shift_mm_per_s": -1.91, "quadrupole_coupling_mm_per_s": 5.48, "Vzz_1e21_V_per_m2": -12.5, "asymmetry": 0.08, "Vzz_axis": "towards a neighbouring Mn", "contact_hyperfine_field_T": null}, "Sb2": {"isomer_shift_mm_per_s": -1.3, "quadrupole_coupling_mm_per_s": 13.38, "Vzz_1e21_V_per_m2": -30.5, "asymmetry": 0.45, "Vzz_axis": "along b", "contact_hyperfine_field_T": null}}, "mean_isomer_shift_mm_per_s": -1.61}, "ground_state": {"method": "r²SCAN+rVV10", "program": "dft", "energy_above_hull_meV_per_atom": 94, "magnetic_order": "antiferromagnetic"}, "notes_on_the_results": {"notes": ["At Sb1 the calculation gives a contact hyperfine field of size 50.9 T.", "At Sb2 the calculation gives a contact hyperfine field of size 46.2 T.", "By Löwdin's projections, Sb1's valence shell holds 1.76 s and 3.27 p electrons, of which the p orbital along the axis of Vzz holds 1.19 electrons, and the two across it 1.04 each on average; Sb2's valence shell holds 1.77 s and 3.48 p electrons, of which the p orbital along the axis of Vzz holds 1.41 electrons, and the two across it 1.04 each on average. These counts move charge from anions to cations, so they compare only between sites with like neighbours, and to about 0.03 electron. In our tests such counts followed large changes of a gradient, but not always those of about 10%. In a few test crystals an s electron was worth about −19 mm/s of shift, and a p electron +1."]}, "run_times": {"this_property": ["r²SCAN+rVV10 single point with electric field gradients, 2 runs (10 atoms, spin-polarised): 98 s (756 k-points) and 3.9 min (1,470 k-points) on 16 vCPUs (AMD EPYC).", "r²SCAN+rVV10 single point (10 atoms, 384 k-points, spin-polarised): 83 s on 16 vCPUs (AMD EPYC).", "Together these used 1.8 vCPU-hours."]}}